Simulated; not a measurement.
{"formula": "Ba2Sc2Bi2S", "space_group": "I4/mmm", "property": "surface energy and work function", "of": {"face": "(1 0 3)", "termination": "half a plane of ScS, with Bi at 0.57 Å beneath it as cut"}, "method": {"name": "r²SCAN+rVV10 on a slab", "program": "dft", "known_error": "In our r²SCAN tests on four faces of Fe and Ni, work functions were 0.25 to 1.0 eV too low, and Fe's mean surface energy matched measurement; other magnets' are untested."}, "notes": ["The slab was started in the crystal's magnetic order, and no other was tried at the face.", "The surface stress is rough: in our test on one face of a metal, it went from 0.8 to 1.9 N/m with the mesh and the thickness.", "The cut leaves half of one plane on each side, and a face that ends in a whole plane can have very different values.", "The slab is bare and stoichiometric. A learned potential (PET-OMat) chose its cut and starting positions, from which r²SCAN+rVV10 relaxed it. A reconstruction may have been missed, and no other thickness was tried.", "The values leave out spin–orbit coupling."], "caution": "Some of these results are doubtful; see the notes after them.", "values": {"surface_energy_J_per_m2": 0.73, "work_function_eV": 3.17, "tensile_surface_stress_averaged_over_directions_N_per_m": 0.3, "outer_atoms_move_out_from_slab_middle_A": {"Sc": -0.27, "S": 0.09}}, "structure": {"cell": {"a": 4.948, "c": 17.868}, "sites": [["Ba", "4e", 0, 0, 0.1732], ["Sc", "4c", 0, 0.5, 0], ["Bi", "4e", 0, 0, 0.383], ["S", "2a", 0, 0, 0]], "relaxed_in": "r²SCAN+rVV10", "starting_structure": "a calculated one from the Alexandria database", "slab": {"atoms": 42, "thickness_A": 11.4, "surface_cell": {"a": 4.95, "b": 23.23, "gamma": 90.0}}}, "ground_state": {"method": "r²SCAN+rVV10", "program": "dft", "energy_above_hull_meV_per_atom": 21, "magnetic_order": "ferromagnetic", "kind_of_order_is_decided_in_this_method": false}, "notes_on_the_results": {"notes": ["Those differ slightly, which adds to the error of any difference between the runs, and can by itself fail a check.", "The cut breaks 10.4 Ba–Bi (3.64 to 3.75 Å), 3.5 Sc–Bi (3.24 Å), 3.5 Sc–Sc (3.50 Å), 1.7 Ba–S (3.10 Å) and 1.7 Sc–S (2.47 Å) bonds per nm², for the two new faces together.", "Another cut of this face gives 0.76 J/m², as the mean of its two sides.", "Another cut of this face gives 0.73 J/m², as the mean of its two sides.", "The remaining notes are on the crystal's structure and ground state.", "The magnetic order is undecided, since the lowest states are too close to rank with confidence. DFT often gives a metal weak moments that the real one lacks, so this one's may not be real."]}, "run_times": {"this_property": ["The learned potential PET-OMat, first guess at the structure, which DFT may not use (7 atoms): 9 s on 4 vCPUs (Intel Xeon).", "The learned potential PET-OMat, screening and relaxations of candidate slabs, 3 runs (at most 96 atoms): from 40 s (1 face) to 2.1 min (13 faces) on 16 vCPUs (AMD EPYC), summing to 3.6 min.", "r²SCAN+rVV10 relaxation in a fixed cell, 7 runs (spin-polarised, cell with vacuum): from 23 s (14 atoms, 64 k-points, 5 steps) to 8.5 min (21 atoms, 32 k-points, 7 steps) on 16 vCPUs, summing to 29 min.", "r²SCAN+rVV10 single point (14 atoms, 121 k-points, spin-polarised, cell with vacuum): 2.7 min on 16 vCPUs (Intel Xeon).", "r²SCAN+rVV10 single point, 11 runs (spin-polarised): from 62 s (7 atoms, 968 k-points) to 3.9 min (21 atoms, 55 k-points, cell with vacuum) on 16 vCPUs, summing to 25 min.", "Together these used 16 vCPU-hours.", "These runs were for 7 cuts of its faces together."]}}